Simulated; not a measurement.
{"formula": "K2SrBr4", "space_group": "Pbam", "property": "band gap under pressure", "method": {"name": "r²SCAN+rVV10, from cells of slightly less and more volume with the shape and atoms relaxed, at 0 K", "program": "dft", "known_error": "In our tests of r²SCAN on nine mostly stiff crystals without moments, the gap's dE/d ln V was on average 1.0 eV from the measured one and its dE/dP 7 meV per GPa, though a soft crystal's error per GPa can be many times that."}, "notes": ["The remaining notes are on the crystal's structure and ground state.", "The gap of a halide in r²SCAN+rVV10 is typically 25 to 35% too narrow, by our tests."], "values": {"gap_slope_with_pressure_meV_per_GPa": 79.4, "gap_slope_with_log_volume_eV": -1.39, "least_direct_gap_slope_with_log_volume_eV": -1.39, "hydrostatic_bulk_modulus_GPa": 17.5}, "structure": {"cell": {"a": 8.11, "b": 13.243, "c": 4.63}, "sites": [["K", "4g", 0.0842, 0.3165, 0], ["Sr", "2b", 0, 0, 0.5], ["Br", "4g", 0.2369, 0.0481, 0], ["Br", "4h", 0.1376, 0.7901, 0.5]], "relaxed_in": "r²SCAN+rVV10", "starting_structure": "a guess, made by putting other elements into another crystal's structure, and relaxing or resizing it with learned potentials"}, "ground_state": {"method": "r²SCAN+rVV10", "program": "dft", "energy_above_hull_meV_per_atom": 12, "band_gap_eV": 4.93, "magnetic_order": "none"}, "notes_on_the_results": {"notes": ["With 2% less and more volume (steps of 0.02 in ln V), and the shape and atoms relaxed, the pressure changes by +0.37 and −0.33 GPa, which is a bulk modulus of 17.5 GPa. Each 1% of volume changes a by 0.26%, b by 0.56% and c by 0.18%.", "The r²SCAN+rVV10 gap changes by +28 meV when squeezed and by −28 meV when stretched, so dE/d ln V is −1.39 eV and dE/dP is 79.4 meV per GPa.", "The gap stays direct, so the least direct gap has nearly the same slope."]}, "run_times": {"this_property": ["r²SCAN+rVV10 relaxation in a fixed cell, 6 runs (14 atoms, 96 k-points): from 8 s (1 step) to 25 s (3 steps) on 16 vCPUs (Intel Xeon), summing to 85 s.", "r²SCAN+rVV10 single point with band energies, 3 runs (14 atoms, 24 k-points, bands at 24 k-points): 6 to 18 s each on 16 vCPUs (Intel Xeon), summing to 32 s.", "Together these used 31 vCPU-minutes."]}}